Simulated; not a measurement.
{"formula": "Zr2Fe3Ge", "space_group": "P6_3/mmc", "property": "core-level shift in X-ray photoemission", "of": {"line": "Zr 3d", "reference": "zirconium, in space group 194"}, "method": {"name": "r²SCAN without spin–orbit coupling, with a core electron lifted to the Fermi level on one atom in a supercell of 36 atoms, and the valence electrons relaxed (ΔSCF). Our own script subtracts the reference crystal's result", "program": "VASP 6.6.1", "known_error": "Our only tests on magnets were ten lines of Fe, Co, Ni, NiO, Co₃Sn₂S₂, CuBi₂O₄ and VN (to which r²SCAN gives moments), of which divalent Cu's lay 1.5 eV below the measured one, and the others from 0.7 below to 0.4 above, while in ionic oxides without moments most lines were about 1 eV too high."}, "notes": ["A positive shift is a higher binding energy than the reference's. The initial-state part is from the level's depth in the ground state, and the screening part is positive where the hole is screened less well than in the reference. Satellites, vibrations and surfaces are left out.", "The level's depth is from the crystal's own cell, and the screening part from two runs of the supercell with the same settings, with the hole and without. There the hole's atom is a species of its own, and the others may have softer PAW files.", "The reference was calculated at its measured structure.", "The remaining notes are on the crystal's structure and ground state.", "r²SCAN puts the magnetic metals Cr, Fe and Co too low in energy beside many of their compounds, so one that has been made can seem unstable, most of all where that element is among its competing phases.", "r²SCAN can give a metal moments that are too large, or that the real one lacks, and can choose the wrong order."], "structure": {"cell": {"a": 5.016, "c": 8.312}, "sites": [["Zr", "4f", "1/3", "2/3", 0.0646], ["Fe", "6h", 0.8286, 0.6572, 0.25], ["Ge", "2a", 0, 0, 0]], "relaxed_in": "r²SCAN", "starting_structure": "a calculated one from the Materials Project"}, "values": {"binding_energy_from_the_fermi_level_eV": 178.83, "binding_energy_shift_eV": 0.03, "initial_state_part_eV": -0.14, "screening_part_eV": 0.17, "counted_from": "the Fermi level", "reference_counted_from": "the Fermi level"}, "ground_state": {"method": "r²SCAN", "program": "our DFT code", "energy_above_hull_meV_per_atom": 40, "magnetic_order": "ferrimagnetic"}, "notes_on_the_results": {"notes": ["The spins were started in the crystal's ferrimagnetic order. The reference, zirconium, is calculated with no moments allowed, so any shift includes what the moments themselves do. The calculated moment on Zr, if it is real, would split the line into a multiplet. That is left out, since the level is averaged over both spins, so a spectrum's tallest peak may lie elsewhere."]}, "run_times": {"this_property": ["VASP, r²SCAN ground state with its core levels, 2 runs: 45 s (2 atoms, 5,733 k-points) and 10 min (12 atoms, 600 k-points, spin-polarised) on 16 vCPUs (AMD EPYC).", "VASP, r²SCAN ΔSCF core-level binding energy from a ground state and a core-hole run, 2 runs (36 atoms): 9.2 min (48 k-points) and 25 min (4×4×4 k-mesh, spin-polarised) on 16 vCPUs (AMD EPYC).", "Together these used 12 vCPU-hours.", "Its runs, timed or not, include those on its reference."]}}